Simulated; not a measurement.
{"formula": "Cs3Ag2I7", "space_group": "I4/mmm", "property": "electric field gradients and quadrupole couplings", "method": {"name": "r²SCAN+rVV10", "program": "dft", "known_error": "In our tests on 74 crystals, 83 quadrupole couplings of various elements lay typically 10% from the measured ones, and within 25% four times in five, though small ones can be far off."}, "notes": ["The gradients are for atoms at rest. Vzz is the tensor's principal value of largest size. A coupling is the size of eQVzz/h, for the isotope's tabulated quadrupole moment Q (Stone, IAEA, INDC(NDS)-0833, 2021). A site's number counts its element's sites in the structure's order.", "Spin–orbit coupling is left out, which can move the gradients at and beside I. In our tests it moved some heavy elements' by next to nothing, and Bi's in Bi₂Se₃ by over half."], "caution": "Some of these results are doubtful; see the notes after them.", "values": {"sites": {"Cs1": {"Vzz_1e21_V_per_m2": -0.13, "asymmetry": 0.0, "isotope": "133Cs", "quadrupole_coupling_size_MHz": 0.011, "highest_NQR_line_MHz": 0.002}, "Cs2": {"Vzz_1e21_V_per_m2": -0.56, "asymmetry": 0.0, "isotope": "133Cs", "quadrupole_coupling_size_MHz": 0.046, "highest_NQR_line_MHz": 0.01}, "Ag": {"Vzz_1e21_V_per_m2": -0.81, "asymmetry": 0.0}, "I1": {"Vzz_1e21_V_per_m2": 81.6, "asymmetry": 0.0, "Vzz_axis": "along c (towards a neighbouring Ag)", "isotope": "127I", "quadrupole_coupling_size_MHz": 1357, "highest_NQR_line_MHz": 407}, "I2": {"Vzz_1e21_V_per_m2": 31.9, "asymmetry": 0.0, "Vzz_axis": "along c (towards a neighbouring Ag)", "isotope": "127I", "quadrupole_coupling_size_MHz": 531, "highest_NQR_line_MHz": 159}, "I3": {"Vzz_1e21_V_per_m2": 62.7, "asymmetry": 0.04, "Vzz_axis": "at right angles to c (towards a neighbouring Ag)", "isotope": "127I", "quadrupole_coupling_size_MHz": 1043, "highest_NQR_line_MHz": 313}}}, "structure": {"cell": {"a": 5.772, "c": 29.963}, "sites": [["Cs", "2a", 0, 0, 0], ["Cs", "4e", 0, 0, 0.1794], ["Ag", "4e", 0, 0, 0.4028], ["I", "2b", 0, 0, 0.5], ["I", "4e", 0, 0, 0.3062], ["I", "8g", 0, 0.5, 0.0913]], "relaxed_in": "r²SCAN+rVV10", "starting_structure": "a calculated one from the Alexandria database"}, "ground_state": {"method": "r²SCAN+rVV10", "program": "dft", "energy_above_hull_meV_per_atom": 8, "magnetic_order": "none"}, "notes_on_the_results": {"notes": ["By Löwdin's projections, I1's p orbital along the axis of Vzz holds 1.47 electrons, and the two across it 1.88 each on average; I2's p orbital along the axis of Vzz holds 1.68 electrons, and the two across it 1.86 each on average; I3's p orbital along the axis of Vzz holds 1.57 electrons, and the two across it 1.86 each on average. These counts move charge from anions to cations, so they compare only between sites with like neighbours, and to about 0.03 electron. In our tests such counts followed large changes of a gradient, but not always those of about 10%.", "At Cs1, Cs2 and Ag, a coarser mesh of k-points may change the gradient by up to a quarter, or by 0.04 × 10²¹ V/m² where it is small.", "The remaining notes are on the crystal's structure and ground state.", "By the formula's charges, there are holes on its Ag or its anions, which r²SCAN+rVV10 may spread too far. So the real crystal may have moments or a gap, as most other salts with such holes do in our calculations."]}, "run_times": {"this_property": ["r²SCAN+rVV10 single point with electric field gradients, 2 runs (12 atoms): 16 s (243 k-points) and 30 s (512 k-points) on 16 vCPUs (Intel Xeon).", "r²SCAN+rVV10 single point (12 atoms, 243 k-points): 33 s on 16 vCPUs (Intel Xeon).", "Together these used 21 vCPU-minutes."]}}